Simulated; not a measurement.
{"formula": "Ba2Cu2Cm2Ti2O11", "space_group": "P4/mmm", "property": "relaxed structure and formation energy", "method": {"name": "r²SCAN+U (U = 3 eV on Cu and 1.4 eV on Ti)", "program": "dft", "known_error": "On oxides, oxysalts and halides of mono- and divalent Cu in our tests, each left out of the fit of its elements' energies, it missed measured formation enthalpies by 0.02 eV per atom on average."}, "notes": ["DFT took every step of the relaxation. No distortion of lower symmetry was looked for, except any that an order of spins or orbitals brings, so the crystal may be unstable against one.", "The values with spin–orbit coupling rest on a further run, with no atom moved and the spins started along c. All the others leave it out. With Pa to Cm we haven't tested the coupling's effect on the formation energy against measurement, and it can differ much between functionals and between programs.", "The hull is built from a list of measured and predicted phases of these elements, in the same method. Most of those were relaxed by a learned potential and then loosely by DFT, which in a few left the potential's cell as it was.", "The energies of the metals with a U, and of O₂, F₂ and Cl₂, each have a shift that is fitted to measured formation enthalpies.", "The density takes Cm's mass number as 247.", "A label such as Cm1 counts that element's sites, in the structure's order.", "Our list of phases has no other structure of this formula, so none was compared.", "Nearly all the compounds of Cm from which the hull is built are copies of like elements' compounds, so a missing competing phase is likelier than usual.", "Curium has no stable isotope, so this crystal is radioactive.", "Its gap is called direct or indirect in the zone of the magnetic cell, which is twice as large as the crystal's primitive cell and folds its bands.", "In our tests on ten oxides and oxychlorides of divalent Cu, the gap in r²SCAN with a U missed measured ones by 0.4 eV on average, and was from 1.0 too narrow to 0.4 too wide.", "With spin–orbit coupling a gap in r²SCAN+U is usually too narrow, so it needn't be nearer the real one than the gap without.", "r²SCAN+U can choose the wrong magnetic order, or give one to a crystal that really has none."], "caution": "Some of these results are doubtful; see the notes after them.", "structure": {"cell": {"a": 3.909, "c": 15.79}, "sites": [["Ba", "2g", 0, 0, 0.2674], ["Cu", "2h", 0.5, 0.5, 0.3926], ["Cm", "1a", 0, 0, 0], ["Cm", "1b", 0, 0, 0.5], ["Ti", "2h", 0.5, 0.5, 0.1262], ["O", "1c", 0.5, 0.5, 0], ["O", "2h", 0.5, 0.5, 0.2433], ["O", "4i", 0, 0.5, 0.113], ["O", "4i", 0, 0.5, 0.4044]], "relaxed_in": "r²SCAN+U (U = 3 eV on Cu and 1.4 eV on Ti)", "before_relaxation": {"source": "a guess, made by putting other elements into another crystal's structure, with its cell estimated from like compounds, by learned potentials and a fit to DFT's volumes", "space_group": "P4/mmm", "cell": {"a": 3.878, "c": 15.974}, "sites": [["Ba", "2g", 0, 0, 0.2659], ["Cu", "2h", 0.5, 0.5, 0.3961], ["Cm", "1a", 0, 0, 0], ["Cm", "1b", 0, 0, 0.5], ["Ti", "2h", 0.5, 0.5, 0.1233], ["O", "1c", 0.5, 0.5, 0], ["O", "2h", 0.5, 0.5, 0.2393], ["O", "4i", 0, 0.5, 0.1093], ["O", "4i", 0, 0.5, 0.4068]]}}, "values": {"formation_energy_eV_per_atom": -2.902, "energy_above_hull_meV_per_atom": 11, "band_gap_eV": 0.56, "gap_is_direct": false, "least_direct_gap_eV": 0.91, "density_g_per_cm3": 8.03, "volume_Å3_per_atom": 12.7, "magnetic_order": "antiferromagnetic", "kind_of_order_is_decided_in_this_method": true, "net_moment_μB_per_formula_unit": 0.0, "formation_energy_with_spin_orbit_eV_per_atom": -2.892, "band_gap_with_spin_orbit_eV": 0.31, "dimensions_of_bonding": 3, "is_polar": false, "nearest_neighbours_Å": {"Ti–O": 1.85, "Cu–O": 1.96, "Cm–O": 2.47, "Ba–O": 2.79}, "neighbours": {"Ba": "12 O (4 at 2.79, 4 at 2.92 and 4 at 3.12 Å) [BaO₁₂ cuboctahedron]", "Cu": "5 O (4 at 1.96 and 1 at 2.36 Å) [CuO₅ square pyramid]", "Cm1": "12 O (8 at 2.65 and 4 at 2.76 Å) [CmO₁₂ cuboctahedron]", "Cm2": "8 O at 2.47 Å [CmO₈ cube]", "Ti": "6 O (1 at 1.85, 4 at 1.97 and 1 at 1.99 Å) [TiO₆ octahedron, angles 84 to 96°]", "O1": "2 Ti at 1.99 Å (180° apart) and 4 Cm at 2.76 Å", "O2": "1 Ti at 1.85 Å, 1 Cu at 2.36 Å (Ti–O–Cu 180°) and 4 Ba at 2.79 Å", "O3": "2 Ti at 1.97 Å (168° apart), 2 Cm at 2.65 Å and 2 Ba at 3.12 Å", "O4": "2 Cu at 1.96 Å (169° apart), 2 Cm at 2.47 Å and 2 Ba at 2.92 Å"}, "shortest_distances_of_other_pairs_Å": {"Cu–Cm": 3.24, "Cu–Cu": 3.39, "Ba–Cu": 3.4, "Cm–Ti": 3.41, "Ba–Ti": 3.55, "Ba–Cm": 3.67, "Ba–Ba": 3.91, "Cm–Cm": 3.91, "Ti–Ti": 3.91}, "lowest_mixture_of_other_formulas": [{"formula": "BaTiO3", "space_group": "R3m", "share_of_atoms": 0.526, "formation_energy_eV_per_atom": -3.412, "structure_is_from": "the Materials Project"}, {"formula": "CuCm2O4", "space_group": "Cmce", "share_of_atoms": 0.368, "formation_energy_eV_per_atom": -2.802, "structure_is_by_analogy": true}, {"formula": "CuO", "space_group": "C2/c", "share_of_atoms": 0.105, "formation_energy_eV_per_atom": -0.813, "structure_is_from": "the Materials Project"}], "energy_above_that_mixture_meV_per_atom": 11}, "notes_on_the_results": {"notes": ["Through its 12 O, Ba shares faces with 4 Ba, 4 Cu, 2 Cm and 4 Ti, and corners with 4 Ba and 8 Cm. Through its 5 O, Cu shares faces with 4 Ba, edges with 4 Cm, and corners with 4 Cu (Cu–O–Cu 169°) and 1 Ti. Through its 12 O, Cm1 shares faces with 2 Ba, 4 Cm and 8 Ti, and corners with 8 Ba and 4 Cm. Through its 8 O, Cm2 shares faces with 2 Ba, edges with 8 Cu and 4 Cm, and corners with 8 Ba. Through its 6 O, Ti shares faces with 4 Ba and 4 Cm, and corners with 1 Cu and 5 Ti (Ti–O–Ti 168 to 180°).", "The formation energy is relative to bcc Ba, Cu's fitted energy, antiferromagnetic distorted double hcp Cm, Ti's fitted energy and O₂'s fitted energy.", "The relaxed crystal is itself among the listed phases, one built by analogy with a form of Ba₂Sm₂Cu₂Ti₂O₁₁.", "Occupations of the d shells' natural orbitals, out of 1 for each spin, with U = 3 eV on Cu and 1.4 eV on Ti: Cu, majority 1.00 × 3, 0.98, 0.97 and minority 1.00 × 3, 0.97, 0.43; Ti, 0.31, 0.28, 0.19 × 2, 0.16 in both spins.", "The electrons with a U may settle in several states, and this is the lowest that a search found in this cell.", "Its band edges weren't searched for again with spin–orbit coupling, so its gap with that may be too wide."]}, "run_times": {"relaxation_and_ground_state": ["r²SCAN+U single point, 12 runs (spin-polarised): from 88 s (19 atoms, 36 k-points) to 6.3 min (19 atoms, 144 k-points, light settings) on 4 vCPUs (Intel Xeon), summing to 41 min.", "r²SCAN+U single point, 8 runs (spin-polarised): from 61 s (38 atoms, 72 k-points, light settings) to 2.3 min (19 atoms, 392 k-points) on 16 vCPUs, summing to 13 min.", "r²SCAN+U search for the lowest filling of the orbitals, 2 runs (spin-polarised, light settings): 84 s (38 atoms, 9 k-points) and 6.8 min (19 atoms, 16 k-points) on 4 vCPUs (Intel Xeon).", "r²SCAN+U relaxation, 2 runs (spin-polarised): 92 s (19 atoms, 196 k-points, 8 steps) and 10 min (38 atoms, 36 k-points, 9 steps) on 16 vCPUs.", "r²SCAN+U single point with band energies, 3 runs (38 atoms, spin-polarised): from 90 s (100 k-points, bands at 6 k-points) to 2.8 min (100 k-points, bands at 41 k-points) on 16 vCPUs (AMD EPYC), summing to 6.0 min.", "r²SCAN+U+SOC single point with band energies (38 atoms, 32 k-points, bands at 12 k-points): 12 min on 16 vCPUs (Intel Xeon).", "Together these used 15 vCPU-hours."]}}